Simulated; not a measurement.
{"formula": "Tl4TeO5", "space_group": "P-1", "property": "relaxed structure and formation energy", "method": {"name": "r²SCAN", "program": "our DFT code", "known_error": "On oxides and halides in our tests, it missed measured formation enthalpies by 0.07 eV per atom and volumes by 1% on average. Its competing phases and elements may have used any of our builds. Put on one zero, their energies agreed within 0.13 meV per atom in nine of ten, but about one magnetic run in fifty ended in another state."}, "notes": ["The values with spin–orbit coupling rest on a further run, with no atom moved. All the others leave it out. In our tests on six compounds, our DFT code and VASP differed by 0.01 eV per atom on average in the coupling's effect on the formation energy.", "The hull is built from a list of measured and predicted phases of these elements, in the same method. Most of those were relaxed by a learned potential and then loosely by DFT, which in a few left the potential's cell as it was.", "Without spin–orbit coupling, which lowers free atoms of Tl, Pb, Bi and Po, the cohesive energy is too high.", "A label such as Tl1 counts that element's sites, in the structure's order.", "The formation energy is relative to hcp Tl, trigonal Te and O₂ molecules.", "The gap in r²SCAN is typically 20 to 30% too narrow, by our tests."], "caution": "Some of these results are doubtful; see the notes after them.", "values": {"formation_energy_eV_per_atom": -0.916, "energy_above_hull_meV_per_atom": 34, "cohesive_energy_eV_per_atom": 3.4, "band_gap_eV": 1.57, "gap_is_direct": true, "least_direct_gap_eV": 1.57, "density_g_per_cm3": 9.09, "volume_Å3_per_atom": 18.73, "magnetic_order": "none", "formation_energy_with_spin_orbit_eV_per_atom": -0.852, "band_gap_with_spin_orbit_eV": 1.47, "least_direct_gap_with_spin_orbit_eV": 1.47, "dimensions_of_bonding": 3, "is_polar": false, "nearest_neighbours_Å": {"Te–O": 1.89, "Tl–O": 2.36}, "neighbours": {"Tl1": "2 O at 2.77 Å (180° apart) and 4 Tl (2 at 3.39 and 2 at 3.46 Å)", "Tl2": "4 O (2 at 2.75 and 2 at 2.91 Å) and 6 Tl (4 at 3.55 and 2 at 3.65 Å) [2 more O at 3.39 Å]", "Tl3": "5 O (1 at 2.36 and 4 at 2.71 to 2.98 Å) and 5 Tl at 3.49 to 3.61 Å", "Tl4": "4 O (2 at 2.49, 1 at 2.64 and 1 at 2.74 Å) and 4 Tl at 3.39 to 3.65 Å", "Tl5": "4 O at 2.58 to 2.73 Å and 3 Tl (1 at 3.46, 1 at 3.49 and 1 at 3.56 Å) [TlO₄, all to one side, with angles of 62 to 146°]", "Te": "6 O at 1.89 to 2.06 Å [TeO₆ octahedron, angles 77 to 97°]", "O1 and O5": "1 Te at 1.89 to 1.93 Å and 3 Tl at 2.36 to 2.77 Å", "O2 and O4": "1 Te at 1.91 to 1.93 Å and 4 Tl at 2.49 to 2.98 Å", "O3": "2 Te at 2.05 and 2.06 Å (103° apart) and 2 Tl at 2.74 and 2.77 Å"}, "lowest_mixture_of_other_formulas": [{"formula": "Tl6TeO6", "space_group": "R-3", "share_of_atoms": 0.65, "formation_energy_eV_per_atom": -0.919, "structure_is_from": "the Materials Project"}, {"formula": "Tl2TeO4", "space_group": "C2/c", "share_of_atoms": 0.35, "formation_energy_eV_per_atom": -1.008, "structure_is_from": "our own calculations"}], "energy_above_that_mixture_meV_per_atom": 34}, "structure": {"cell": {"a": 6.133, "b": 7.589, "c": 8.805, "alpha": 101.97, "beta": 103.51, "gamma": 102.37}, "sites": [["Tl", "1a", 0, 0, 0], ["Tl", "1f", 0.5, 0, 0.5], ["Tl", "2i", -0.0183, 0.3555, 0.785], ["Tl", "2i", -0.0012, 0.8158, 0.6145], ["Tl", "2i", 0.5019, 0.2272, 0.9266], ["Te", "2i", 0.484, 0.5527, 0.6825], ["O", "2i", 0.2428, 0.6232, 0.7667], ["O", "2i", 0.3207, 0.2963, 0.6467], ["O", "2i", 0.3035, 0.5319, 0.448], ["O", "2i", 0.3185, 0.4531, 0.1143], ["O", "2i", 0.3502, 0.1953, 0.2849]], "relaxed_in": "r²SCAN", "before_relaxation": {"source": "a calculated one from the Open Quantum Materials Database", "space_group": "P-1", "cell": {"a": 6.173, "b": 7.084, "c": 9.224, "alpha": 109.1, "beta": 98.57, "gamma": 102.52}, "sites": [["Tl", "1a", 0, 0, 0], ["Tl", "1f", 0.5, 0, 0.5], ["Tl", "2i", 0.0005, 0.3802, 0.8046], ["Tl", "2i", 0.0069, 0.8244, 0.6058], ["Tl", "2i", 0.4931, 0.1981, 0.8981], ["Te", "2i", 0.4883, 0.577, 0.6855], ["O", "2i", 0.2643, 0.6818, 0.7927], ["O", "2i", 0.3063, 0.2986, 0.6453], ["O", "2i", 0.3111, 0.5435, 0.4628], ["O", "2i", 0.3118, 0.4229, 0.1319], ["O", "2i", 0.3361, 0.1465, 0.2798]]}}, "notes_on_the_results": {"notes": ["DFT reaches this structure both by itself and after a learned potential has taken the relaxation's first steps. No distortion of lower symmetry was looked for, except any that an order of spins or orbitals brings, so the crystal may be unstable against one.", "The crystal's relaxation moved far from the starting structure.", "Through its 2 to 5 O, each Tl shares edges with 0 to 4 Tl and 0 to 2 Te, and corners with 4 to 6 Tl (Tl–O–Tl 80 to 162°) and 0 to 4 Te. Through its 6 O, Te shares edges with 6 Tl and 1 Te, and corners with 6 Tl.", "Another structure of this formula, one from our own calculations in space group I4/m, lies 27 meV per atom below the crystal. That structure has a formation energy of −0.943 eV per atom and 18.6 Å³ per atom, and is listed with 10 atoms in its primitive cell. On its own mesh of k-points, that structure's gap is 1.7 eV in r²SCAN.", "No moments survive from a start with parallel spins.", "The band gap is direct, at a point near k = (0.08, 0.29, 0.16). Here k is in the reciprocal axes of the conventional cell."]}, "run_times": {"relaxation_and_ground_state": ["The learned potential PET-MAD, first guess at the structure, which DFT may not use (20 atoms): 13 s on 4 vCPUs (AMD EPYC).", "Our DFT code, r²SCAN single point, 2 runs (20 atoms, spin-polarised): 9 s (30 k-points) and 18 s (36 k-points) on 16 vCPUs (Intel Xeon).", "Our DFT code, r²SCAN single point (20 atoms, 24 k-points): 13 s on 4 vCPUs (Intel Xeon).", "Our DFT code, r²SCAN relaxation, 4 runs (20 atoms): from 11 s (24 k-points, 5 steps) to 26 s (120 k-points, 2 steps) on 16 vCPUs (Intel Xeon), summing to 71 s.", "Our DFT code, r²SCAN single point with band energies, 3 runs (20 atoms, 36 k-points): from 7 s (bands at 15 k-points) to 24 s (bands at 114 k-points) on 16 vCPUs (Intel Xeon), summing to 47 s.", "Our DFT code, r²SCAN+SOC single point with band energies (20 atoms, 24 k-points, bands at 14 k-points): 33 s on 16 vCPUs (Intel Xeon).", "Together these used 49 vCPU-minutes."]}}